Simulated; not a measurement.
{"formula": "MgCd2S3", "space_group": "Cmc2_1", "property": "Seebeck coefficient against doping and temperature", "of": {"carriers": "electrons"}, "method": {"name": "Boltzmann equation at a constant relaxation time, on r²SCAN's bands with spin–orbit coupling", "program": "The DFT code and BoltzTraP2 26.3.1", "known_error": "In our only tests with gaps over 1 eV in r²SCAN, on three oxides and TiCoSb, whose gaps reach 2.2 eV, it fell short of all 14 measured coefficients, typically by a third."}, "notes": ["BoltzTraP2 interpolated the bands from 99 k-points that symmetry leaves distinct, and misses further points near the edges by about 1 meV.", "Each mass is that of one parabolic band with as many electrons and the same conductivity or Seebeck coefficient.", "The values without an axis are for grains of all orientations side by side.", "While one sign of carrier conducts, the coefficient depends on how the relaxation time changes with energy, and not on its length. The second set of values has scattering in proportion to the density of states, which in doped crystals missed measurements by more, nearly always falling short, and sometimes had the wrong sign.", "The highest power factor is sought among the dopings of 10¹⁷ to 10²¹ per cm³ that give the coefficient the carriers' own sign, and leave the Fermi level within 0.5 eV of the gap.", "Doping only moves the Fermi level in the static crystal's bands, which is crude at 10²¹ per cm³. Phonon drag and polarons are left out, and whether the crystal can be so doped or so heated isn't calculated.", "The remaining notes are on the crystal's structure and ground state.", "The gap in r²SCAN is typically 20 to 30% too narrow, by our tests."], "caution": "Some of these results are doubtful; see the notes after them.", "values": {"net_doping_per_cm3": [1e+18, 1e+19, 1e+20, 1e+21], "seebeck_coefficient_microvolt_per_K": {"300 K": [-302, -127, -34, null], "600 K": [-392, -204, -67, null], "900 K": [-448, -255, -97, null]}, "seebeck_coefficient_with_scattering_by_density_of_states_microvolt_per_K": {"300 K": [-252, -90, -15, null], "600 K": [-340, -155, -33, null], "900 K": [-392, -201, -52, null]}, "seebeck_coefficient_by_axis_microvolt_per_K": {"a": {"300 K": [-302, -127, -34, null], "600 K": [-392, -204, -67, null], "900 K": [-447, -254, -97, null]}, "b": {"300 K": [-302, -127, -34, null], "600 K": [-392, -204, -67, null], "900 K": [-448, -254, -97, null]}, "c": {"300 K": [-302, -127, -34, null], "600 K": [-393, -204, -67, null], "900 K": [-448, -255, -97, null]}}, "conductivity_over_relaxation_time_1e18_per_ohm_m_s": {"300 K": [0.12, 1.2, 9.8, null], "600 K": [0.12, 1.1, 9.7, null], "900 K": [0.11, 1.1, 9.4, null]}, "conductivity_over_relaxation_time_by_axis_1e18_per_ohm_m_s": {"a": {"300 K": [0.12, 1.2, 9.6, null], "600 K": [0.11, 1.1, 9.4, null], "900 K": [0.11, 1.0, 9.2, null]}, "b": {"300 K": [0.12, 1.2, 9.7, null], "600 K": [0.11, 1.1, 9.5, null], "900 K": [0.11, 1.1, 9.2, null]}, "c": {"300 K": [0.13, 1.2, 10, null], "600 K": [0.12, 1.2, 10, null], "900 K": [0.11, 1.1, 9.8, null]}}, "fermi_level_above_the_conduction_band_bottom_eV": {"300 K": [-0.02, 0.07, 0.31, null], "600 K": [-0.1, 0.03, 0.3, null], "900 K": [-0.21, -0.02, 0.29, null]}, "conductivity_mass_in_electron_masses": {"300 K": [0.23, 0.24, 0.29, null], "600 K": [0.24, 0.25, 0.29, null], "900 K": [0.26, 0.26, 0.3, null]}, "seebeck_mass_in_electron_masses": {"300 K": [0.22, 0.23, 0.24, null], "600 K": [0.23, 0.23, 0.25, null], "900 K": [0.23, 0.23, 0.25, null]}, "highest_power_factor_over_relaxation_time_1e10_W_per_m_K2_s": {"300 K": 1.9, "600 K": 5.2, "900 K": 9.4}, "doping_at_that_power_factor_per_cm3": {"300 K": 1e+19, "600 K": 3e+19, "900 K": 5e+19}, "seebeck_coefficient_at_that_power_factor_microvolt_per_K": {"300 K": -130, "600 K": -136, "900 K": -136}, "gap_of_these_bands_eV": 2.39}, "structure": {"cell": {"a": 12.341, "b": 7.125, "c": 6.669}, "sites": [["Mg", "4a", 0, 0.1645, 0], ["Cd", "8b", 0.1652, 0.3313, 0.4989], ["S", "4a", 0, 0.1559, 0.3675], ["S", "8b", 0.1617, 0.3289, 0.8817]], "relaxed_in": "r²SCAN", "starting_structure": "a calculated one from the Alexandria database"}, "ground_state": {"method": "r²SCAN", "program": "dft", "energy_above_hull_meV_per_atom": 8, "magnetic_order": "none"}, "notes_on_the_results": {"notes": ["The bands have a gap of 2.39 eV, against a gap of 2.41 eV without spin–orbit coupling.", "Within 0.3 eV of their bottom, the conduction bands have minima at Γ (one valley).", "A null Seebeck coefficient at one doping is where the Fermi level would lie over 0.5 eV beyond the gap, which wasn't calculated."]}, "run_times": {"this_property": ["r²SCAN+SOC single point with band energies, 3 runs (12 atoms, 36 k-points): from 21 s (bands at 32 k-points) to 34 s (bands at 58 k-points) on 16 vCPUs (AMD EPYC), summing to 77 s.", "BoltzTraP2, band interpolation and Boltzmann transport (12 atoms, 22 bands, 99 irreducible k-points): 7 s on 4 vCPUs (AMD EPYC).", "BoltzTraP2, band interpolation and search for valleys (12 atoms, 22 bands, 99 irreducible k-points): 3 s on 4 vCPUs (AMD EPYC).", "Together these used 21 vCPU-minutes."]}}